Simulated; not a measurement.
{"series": "added X (11.7 per nm², or 3/2 for each (1×1) cell of the unreconstructed face), on bare Si(111), with adatoms and rest atoms (2×2)", "what_changes": "the halogen X", "about": "These values are gathered from the members' own records, and the series may have further members that aren't given here. A pair of members is compared in the methods that have both. The methods disagree on it if two put it in opposite orders, each by more than any stated margin, and it's otherwise too close to tell if one is within that margin. Signs are counted likewise. A percentage is null where the mean size is within the margin. Agreement between methods doesn't show that they're right.", "quantities": [{"quantity": "the mean energy of 1/2 X₂(g) → X(surface), in eV", "methods_and_checks": ["r²SCAN+rVV10, on the lowest structures that a search on learned potentials and DFT's relaxations found. A mean or a change counts from the starting surface. RPBE, rev-vdW-DF2 and HSE06 are single points on the r²SCAN+rVV10 structures and lattice, and of those only rev-vdW-DF2 has dispersion. The cell keeps the untreated lattice, so a modified layer can be strained. Energies have no zero-point, thermal or spin–orbit terms, and none is a barrier. Against measurements, r²SCAN+rVV10 overbound atoms on metals by a mean 12% of their bonds (28% for halogens), where RPBE erred by 5%, and its shifts of levels were off by 38%. Both missed our marks. No binding energy was checked on a semiconductor."], "members": [{"member": "F", "note": "Back bonds broken in the cell: 9. Added atoms that lie beneath a neighbour: 0. Atoms other than H, N, O, S and halogens that lie over 1.2 Å from the starting places that they best match: 3 Si (up to 2.5 Å).", "r²SCAN+rVV10": -4.69, "RPBE": -4.2, "rev-vdW-DF2": -4.43, "HSE06": -4.59}, {"member": "Cl", "note": "Back bonds broken in the cell: 11. Added atoms that lie beneath a neighbour: 0. Atoms other than H, N, O, S and halogens that lie over 1.2 Å from the starting places that they best match: 3 Si (up to 5.8 Å; 3 lifted by over 1.5 Å, and at most 3.4). New bonds among the surface's own atoms: 2 Si–Si.", "r²SCAN+rVV10": -2.39, "RPBE": -1.89, "rev-vdW-DF2": -2.19, "HSE06": -2.19}, {"member": "Br", "note": "Back bonds broken in the cell: 11. Added atoms that lie beneath a neighbour: 0. Atoms other than H, N, O, S and halogens that lie over 1.2 Å from the starting places that they best match: 4 Si (up to 6.1 Å; 4 lifted by over 1.5 Å, and at most 3.7). New bonds among the surface's own atoms: 2 Si–Si. DFT also reached a lower structure, which doesn't count, as Si₃Br₆ had come off it. The lowest that doesn't count lies 3.03 eV a cell below this one (9% of the first reaction's size). Its own record lists a doubt.", "r²SCAN+rVV10": -1.8, "RPBE": -1.22, "rev-vdW-DF2": -1.64, "HSE06": -1.57}, {"member": "I", "note": "Back bonds broken in the cell: 15. Added atoms that lie beneath a neighbour: 3. Atoms other than H, N, O, S and halogens that lie over 1.2 Å from the starting places that they best match: 9 Si (up to 3.9 Å; 3 lifted by over 1.5 Å, and at most 3.8). With so many moved, another matching of the atoms could give far fewer broken and new bonds. New bonds among the surface's own atoms: 3 Si–Si.", "r²SCAN+rVV10": -1.16, "RPBE": -0.7, "rev-vdW-DF2": -1.08, "HSE06": -0.9}], "agreement": {"margin": 0.03, "all methods": {"on_each_member's_sign": {"agree": 4, "disagree": 0}, "on_each_pair's_order": {"agree": 6, "disagree": 0}}, "RPBE against r²SCAN+rVV10": {"on_each_member's_sign": {"agree": 4, "disagree": 0}, "on_each_pair's_order": {"agree": 6, "disagree": 0}, "mean_difference": 0.508, "mean_absolute_difference_as_percent_of_the_mean_size": 20.2, "mean_absolute_difference_in_changes_between_members_as_percent_of_their_mean_size": 3.3}, "rev-vdW-DF2 against r²SCAN+rVV10": {"on_each_member's_sign": {"agree": 4, "disagree": 0}, "on_each_pair's_order": {"agree": 6, "disagree": 0}, "mean_difference": 0.175, "mean_absolute_difference_as_percent_of_the_mean_size": 7.0, "mean_absolute_difference_in_changes_between_members_as_percent_of_their_mean_size": 5.2}, "HSE06 against r²SCAN+rVV10": {"on_each_member's_sign": {"agree": 4, "disagree": 0}, "on_each_pair's_order": {"agree": 6, "disagree": 0}, "mean_difference": 0.198, "mean_absolute_difference_as_percent_of_the_mean_size": 7.9, "mean_absolute_difference_in_changes_between_members_as_percent_of_their_mean_size": 4.6}}}, {"quantity": "the rise of the vacuum level over the slab's inside, in eV", "methods_and_checks": ["r²SCAN+rVV10, on the lowest structures that a search on learned potentials and DFT's relaxations found. A mean or a change counts from the starting surface. RPBE, rev-vdW-DF2 and HSE06 are single points on the r²SCAN+rVV10 structures and lattice, and of those only rev-vdW-DF2 has dispersion. The cell keeps the untreated lattice, so a modified layer can be strained. Energies have no zero-point, thermal or spin–orbit terms, and none is a barrier. Against measurements, r²SCAN+rVV10 overbound atoms on metals by a mean 12% of their bonds (28% for halogens), where RPBE erred by 5%, and its shifts of levels were off by 38%. Both missed our marks. No binding energy was checked on a semiconductor. A rebuilt layer's shift of levels depends on the structure that its search ended in, which all the methods share. In 76 such layers a second search moved it by a mean 22% (0.24 eV) in r²SCAN+rVV10, and by up to 2 eV, with a change of sign. It moved 78 plain overlayers' shifts by a mean 4%, and seven of those by 0.05 to 0.5 eV."], "members": [{"member": "F", "r²SCAN+rVV10": 1.59, "RPBE": 1.55, "rev-vdW-DF2": 1.62, "HSE06": 1.82}, {"member": "Cl", "r²SCAN+rVV10": 1.09, "RPBE": 1.07, "rev-vdW-DF2": 1.1, "HSE06": 1.26}, {"member": "Br", "note": "Its own record lists a doubt.", "r²SCAN+rVV10": 0.93, "RPBE": 0.84, "rev-vdW-DF2": 0.89, "HSE06": 1.09}, {"member": "I", "r²SCAN+rVV10": 0.91, "RPBE": 0.86, "rev-vdW-DF2": 0.9, "HSE06": 1.08}], "agreement": {"margin": 0.03, "all methods": {"on_each_member's_sign": {"agree": 4, "disagree": 0}, "on_each_pair's_order": {"agree": 5, "disagree": 0, "too_close_to_tell": 1}}, "RPBE against r²SCAN+rVV10": {"on_each_member's_sign": {"agree": 4, "disagree": 0}, "on_each_pair's_order": {"agree": 5, "disagree": 0, "too_close_to_tell": 1}, "mean_difference": -0.05, "mean_absolute_difference_as_percent_of_the_mean_size": 4.4, "mean_absolute_difference_in_changes_between_members_as_percent_of_their_mean_size": 10.0}, "rev-vdW-DF2 against r²SCAN+rVV10": {"on_each_member's_sign": {"agree": 4, "disagree": 0}, "on_each_pair's_order": {"agree": 5, "disagree": 0, "too_close_to_tell": 1}, "mean_difference": -0.0025, "mean_absolute_difference_as_percent_of_the_mean_size": 2.0, "mean_absolute_difference_in_changes_between_members_as_percent_of_their_mean_size": 10.5}, "HSE06 against r²SCAN+rVV10": {"on_each_member's_sign": {"agree": 4, "disagree": 0}, "on_each_pair's_order": {"agree": 5, "disagree": 0, "too_close_to_tell": 1}, "mean_difference": 0.182, "mean_absolute_difference_as_percent_of_the_mean_size": 16.2, "mean_absolute_difference_in_changes_between_members_as_percent_of_their_mean_size": 9.5}}}, {"quantity": "the energy to take off SiX₃(g), in eV", "methods_and_checks": ["r²SCAN+rVV10. Each value is one local removal from the lowest structure that a search found, with ligands from within 5 Å. What stays behind was only relaxed, so a value is an upper bound, and can jump by several eV between members with the atom that was within reach and how well its hole heals. All the methods share those structures, so their agreement doesn't make such a jump a trend in etching. None has been checked against a measurement. RPBE, rev-vdW-DF2 and HSE06 are single points on the r²SCAN+rVV10 structures and lattice, and of those only rev-vdW-DF2 has dispersion. The cell keeps the untreated lattice, so a modified layer can be strained. Energies have no zero-point, thermal or spin–orbit terms, and none is a barrier."], "members": [{"member": "F", "note": "Bonds cut: 1 Si–Si. It had 3 of its 3 ligands already.", "r²SCAN+rVV10": 3.14, "RPBE": 2.52, "rev-vdW-DF2": 3.07, "HSE06": 2.88}, {"member": "Cl", "note": "Bonds cut: 1 Si–Si. It had 3 of its 3 ligands already.", "r²SCAN+rVV10": 1.63, "RPBE": 0.55, "rev-vdW-DF2": 1.67, "HSE06": 1.14}, {"member": "Br", "note": "Bonds cut: 3 Si–Si and 2 Si–Br. It had 1 of its 3 ligands, and took 2 from other atoms. With the rest in its lowest known form it would be 1.20 eV in r²SCAN+rVV10. Its own record lists a doubt.", "r²SCAN+rVV10": 1.52, "RPBE": -0.87, "rev-vdW-DF2": 1.5, "HSE06": 0.65}, {"member": "I", "note": "Bonds cut: 1 Si–I. It had 3 of its 3 ligands already.", "r²SCAN+rVV10": 1.15, "RPBE": -0.16, "rev-vdW-DF2": 1.33, "HSE06": 0.21}], "agreement": {"margin": 0.03, "all methods": {"on_each_member's_sign": {"agree": 2, "disagree": 2}, "on_each_pair's_order": {"agree": 5, "disagree": 1}}, "RPBE against r²SCAN+rVV10": {"on_each_member's_sign": {"agree": 2, "disagree": 2}, "on_each_pair's_order": {"agree": 5, "disagree": 1}, "mean_difference": -1.35, "mean_absolute_difference_as_percent_of_the_mean_size": 72.6, "mean_absolute_difference_in_changes_between_members_as_percent_of_their_mean_size": 91.1}, "rev-vdW-DF2 against r²SCAN+rVV10": {"on_each_member's_sign": {"agree": 4, "disagree": 0}, "on_each_pair's_order": {"agree": 6, "disagree": 0}, "mean_difference": 0.0325, "mean_absolute_difference_as_percent_of_the_mean_size": 4.2, "mean_absolute_difference_in_changes_between_members_as_percent_of_their_mean_size": 13.3}, "HSE06 against r²SCAN+rVV10": {"on_each_member's_sign": {"agree": 4, "disagree": 0}, "on_each_pair's_order": {"agree": 6, "disagree": 0}, "mean_difference": -0.64, "mean_absolute_difference_as_percent_of_the_mean_size": 34.4, "mean_absolute_difference_in_changes_between_members_as_percent_of_their_mean_size": 39.8}}}, {"quantity": "the energy to take off SiX₂(g), in eV", "methods_and_checks": ["r²SCAN+rVV10. Each value is one local removal from the lowest structure that a search found, with ligands from within 5 Å. What stays behind was only relaxed, so a value is an upper bound, and can jump by several eV between members with the atom that was within reach and how well its hole heals. All the methods share those structures, so their agreement doesn't make such a jump a trend in etching. None has been checked against a measurement. RPBE, rev-vdW-DF2 and HSE06 are single points on the r²SCAN+rVV10 structures and lattice, and of those only rev-vdW-DF2 has dispersion. The cell keeps the untreated lattice, so a modified layer can be strained. Energies have no zero-point, thermal or spin–orbit terms, and none is a barrier."], "members": [{"member": "F", "note": "Bonds cut: 1 Si–F and 1 Si–Si. It had 2 of its 2 ligands already.", "r²SCAN+rVV10": 2.34, "RPBE": 1.49, "rev-vdW-DF2": 1.9, "HSE06": 1.93}, {"member": "Cl", "note": "Bonds cut: 1 Si–Si and 1 Si–Cl. It had 2 of its 2 ligands already.", "r²SCAN+rVV10": 1.11, "RPBE": 0.21, "rev-vdW-DF2": 0.85, "HSE06": 0.63}, {"member": "Br", "note": "Bonds cut: 3 Si–Si and 1 Si–Br. It had 1 of its 2 ligands, and took 1 from other atoms. With the rest in its lowest known form it would be 1.08 eV in r²SCAN+rVV10. Its own record lists a doubt.", "r²SCAN+rVV10": 1.19, "RPBE": -0.62, "rev-vdW-DF2": 0.92, "HSE06": 0.51}], "agreement": {"margin": 0.03, "all methods": {"on_each_member's_sign": {"agree": 2, "disagree": 1}, "on_each_pair's_order": {"agree": 2, "disagree": 1}}, "RPBE against r²SCAN+rVV10": {"on_each_member's_sign": {"agree": 2, "disagree": 1}, "on_each_pair's_order": {"agree": 2, "disagree": 1}, "mean_difference": -1.19, "mean_absolute_difference_as_percent_of_the_mean_size": 76.7, "mean_absolute_difference_in_changes_between_members_as_percent_of_their_mean_size": 78.0}, "rev-vdW-DF2 against r²SCAN+rVV10": {"on_each_member's_sign": {"agree": 3, "disagree": 0}, "on_each_pair's_order": {"agree": 3, "disagree": 0}, "mean_difference": -0.323, "mean_absolute_difference_as_percent_of_the_mean_size": 20.9, "mean_absolute_difference_in_changes_between_members_as_percent_of_their_mean_size": 14.6}, "HSE06 against r²SCAN+rVV10": {"on_each_member's_sign": {"agree": 3, "disagree": 0}, "on_each_pair's_order": {"agree": 2, "disagree": 1}, "mean_difference": -0.523, "mean_absolute_difference_as_percent_of_the_mean_size": 33.8, "mean_absolute_difference_in_changes_between_members_as_percent_of_their_mean_size": 22.0}}}, {"quantity": "the energy to take off SiX₄(g), in eV", "methods_and_checks": ["r²SCAN+rVV10. Each value is one local removal from the lowest structure that a search found, with ligands from within 5 Å. What stays behind was only relaxed, so a value is an upper bound, and can jump by several eV between members with the atom that was within reach and how well its hole heals. All the methods share those structures, so their agreement doesn't make such a jump a trend in etching. None has been checked against a measurement. RPBE, rev-vdW-DF2 and HSE06 are single points on the r²SCAN+rVV10 structures and lattice, and of those only rev-vdW-DF2 has dispersion. The cell keeps the untreated lattice, so a modified layer can be strained. Energies have no zero-point, thermal or spin–orbit terms, and none is a barrier."], "members": [{"member": "F", "note": "Bonds cut: 1 Si–Si and 1 Si–F. It had 3 of its 4 ligands, and took 1 from other atoms. With the rest in its lowest known form it would be 1.26 eV in r²SCAN+rVV10.", "r²SCAN+rVV10": 1.86, "RPBE": 1.34, "rev-vdW-DF2": 1.91, "HSE06": 1.57}, {"member": "Cl", "note": "Bonds cut: 1 Si–Si and 3 Si–Cl. It had 3 of its 4 ligands, but by the net change it left 1 of those behind, and took 2 from other atoms. With the rest in its lowest known form it would be -0.74 eV in r²SCAN+rVV10.", "r²SCAN+rVV10": 0.63, "RPBE": -0.66, "rev-vdW-DF2": 0.57, "HSE06": -0.07}, {"member": "Br", "note": "Bonds cut: 1 Si–Si and 1 Si–Br. It had 3 of its 4 ligands, and took 1 from other atoms. With the rest in its lowest known form it would be -2.77 eV in r²SCAN+rVV10. Its own record lists a doubt.", "r²SCAN+rVV10": 0.7, "RPBE": -0.88, "rev-vdW-DF2": 0.54, "HSE06": -0.14}, {"member": "I", "note": "Bonds cut: 2 Si–I. It had 4 of its 4 ligands already. With the rest in its lowest known form it would be -1.67 eV in r²SCAN+rVV10.", "r²SCAN+rVV10": 1.28, "RPBE": -0.41, "rev-vdW-DF2": 1.51, "HSE06": 0.08}], "agreement": {"margin": 0.03, "all methods": {"on_each_member's_sign": {"agree": 1, "disagree": 3}, "on_each_pair's_order": {"agree": 5, "disagree": 1}}, "RPBE against r²SCAN+rVV10": {"on_each_member's_sign": {"agree": 1, "disagree": 3}, "on_each_pair's_order": {"agree": 5, "disagree": 1}, "mean_difference": -1.27, "mean_absolute_difference_as_percent_of_the_mean_size": 113.6, "mean_absolute_difference_in_changes_between_members_as_percent_of_their_mean_size": 89.0}, "rev-vdW-DF2 against r²SCAN+rVV10": {"on_each_member's_sign": {"agree": 4, "disagree": 0}, "on_each_pair's_order": {"agree": 5, "disagree": 0, "too_close_to_tell": 1}, "mean_difference": 0.015, "mean_absolute_difference_as_percent_of_the_mean_size": 11.2, "mean_absolute_difference_in_changes_between_members_as_percent_of_their_mean_size": 30.0}, "HSE06 against r²SCAN+rVV10": {"on_each_member's_sign": {"agree": 2, "disagree": 2}, "on_each_pair's_order": {"agree": 5, "disagree": 1}, "mean_difference": -0.757, "mean_absolute_difference_as_percent_of_the_mean_size": 67.8, "mean_absolute_difference_in_changes_between_members_as_percent_of_their_mean_size": 67.2}}}]}